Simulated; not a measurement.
{"material": "amorphous ZnSnO₃", "defect": "interstitial Na", "method": "These results are calculated by density functional theory, in the hybrid HSE06 unless a key names another functional. The film is modelled by 6 periodic cells, with no surface, which were chosen from 8 for a low energy and a wide gap. First the learned potential PET-MAD-S 1.6 quenched them from the melt at about 60 K/ps, with springs to keep hot anions from pairing. r²SCAN then aged each by keeping whichever of over 100 local disturbances lowered it, and r²SCAN+rVV10 relaxed it to zero stress. Plain r²SCAN then relaxed its atoms once more. Each site is a random hollow of a cell. The film only relaxes about the defect, and isn't melted or annealed with it, so an impurity that was there during growth may be bonded otherwise. The search can move the defect by a bond or more, and to another place at each charge. Our plane-wave PAW DFT code relaxed each charge at fixed volume and spin, first in r²SCAN (500 eV) from distorted starts and from the neighbouring charges' structures, and then in HSE06 (450 eV) from the best of those, at the k-point (¼, ¼, ¼), with Γ too for the band edges. Spin–orbit coupling and zero-point motion are left out. Charged cells have Kumagai and Oba's correction, and vertical levels that of Gake et al., both in our own code, with the film's dielectric constants from perturbation theory in r²SCAN, at Γ in one to three of its cells.", "known_error": "In our tests, mostly on vacancies, H and main-group guests in oxides and nitrides, a site's thermodynamic level in HSE06 moved by 0.05 eV in VASP at the same structures (root mean square), by 0.2 in a cell four times as large, and by 0.2 with 60% more starts, which moved a mean of six sites by 0.1. Most hardly moved, and a few by 1 eV or more. Those starts moved HSE06's vertical levels by 0.4 eV, and formation energies in both HSE06 and r²SCAN by 0.2, apart from two sites in Si₃N₄. Where we compared them, HSE06's gaps of such cells lay from about 1.5 eV under measured ones (SiO₂ and AlN) to about 1 over (Nb₂O₅), so whether a level near an edge is in a real film's gap isn't settled.", "check_against_measurements": "In HSE06, eleven vertical levels in amorphous oxides were 0.9 eV from measured absorption, photoemission and detrapping energies (root mean square), which misses our bar of 0.6, though an absorption also has the attraction that these leave out. The error in a change was 1.2 eV, against 2.1 for predicting none. HSE06's thermodynamic levels in two silicate glasses failed against redox potentials in melts: under 80% of pairs were in order, and changes were worse than predicting none. A melt compensates each charge and these cells don't, and the errors follow the defect's charge, by about 1 eV for each unit.", "definitions": "A level is the Fermi level at which two relaxed charges are equal in energy, whatever barrier lies between them. A vertical level keeps the atoms of its first charge, and has no attraction between electron and hole. Each method's edges are its own highest filled and lowest empty levels of the same cell with nothing added. They can be tail states, and they and the film's own traps can lie on the miscoordinated atoms that a fast quench leaves. U is the level at which a charge gains an electron less that at which it loses one. It is given only at sites where every carrier is on or beside the defect, and the spin on the Na changes in both steps with no bond between anions made or broken, so its mean needn't be the difference of the mean levels. A carrier counts as spread if under about half of it lies in a sphere of 15 atoms' volume. So small a cell can't hold a shallow, hydrogen-like state. A state with no unpaired electron is spin-restricted. Each method has its own state of each charge, which is the lowest that it found, except that one with a spread carrier has to be 0.7 eV lower to count, and one with a carrier trapped elsewhere 0.5 eV. Charges that weren't tried can be lower, as the film itself can trap further carriers. A bond is any contact within 0.45 Å of the covalent radii's sum that no third atom bridges at over 80°. Formation energies have the Fermi level at the method's own valence edge, and exchange atoms with bcc Na. They leave out what the glass itself gained, where undoing the defect shows a gain. If the Na held all the change, its formal valence would be the charge. An atom's spin or share is that in its Voronoi cell.", "charges_tried": ["+1", "0"], "site": "2 of 6", "place_angstrom": [0.78, 6.26, 6.14], "the_host_cells_atoms_by_number_of_bonds_in_r2scan": {"O": {"3": 45, "4": 18}, "Sn": {"5": 6, "6": 15}, "Zn": {"3": 1, "4": 16, "5": 4}}, "structure_before_relaxing_made_from_the_r2scan_host": {"lattice_angstrom": [[10.832, 0.157, 0.045], [0.161, 10.828, 0.126], [0.05, 0.124, 10.786]], "positions_angstrom": {"O1": [7.28, -0.57, 0.47], "O2": [10.28, 3.53, 4.04], "O3": [2.62, 6.85, 2.33], "O4": [10.74, 2.54, 8.62], "O5": [5.34, 1.03, 0.39], "O6": [4.28, 2.23, 5.21], "O7": [0.46, 10.65, 7.97], "O8": [9.92, 6.3, 5.51], "O9": [4.39, 8.04, 4.31], "O10": [1.92, 6.47, 4.87], "O11": [2.83, 9.47, 8.55], "O12": [0.17, 2.83, 1.3], "O13": [7.66, 4.17, 1.11], "O14": [9.12, 6.74, 0.62], "O15": [7.57, 5.59, 3.53], "O16": [1.75, 1.35, 4.8], "O17": [0.41, 8.41, 3.28], "O18": [4.75, 5.29, 4.32], "O19": [4.87, 3.87, 10.19], "O20": [6.71, 4.65, 6.32], "O21": [9.94, 0.94, 10.78], "O22": [2.7, 4.18, 1.03], "O23": [7.06, 5.13, 9.09], "O24": [1.08, 6.51, 10.76], "O25": [10.76, 5.83, 2.49], "O26": [5.93, 1.9, 8.03], "O27": [9.7, 0.95, 5.51], "O28": [4.84, 3.27, 2.33], "O29": [9.82, 4.44, -0.44], "O30": [8.26, 7.7, 7.91], "O31": [2.02, 3.95, 3.64], "O32": [3.64, 6.99, 9.78], "O33": [3.99, 10.4, 5.9], "O34": [1.18, 4.23, 6.24], "O35": [2.93, 9.92, 3.08], "O36": [1.48, 7.09, 7.54], "O37": [-1.18, 8.91, 6.09], "O38": [4.21, 9.32, 0.66], "O39": [2.71, 1.56, 2.23], "O40": [9.89, 5.79, 8.17], "O41": [9.67, 9.1, 1.05], "O42": [6.54, 8.41, 2.37], "O43": [10.62, 8.41, 9.11], "O44": [4.95, 7.73, 7.36], "O45": [5.39, 0.21, 3.29], "O46": [6.78, 7.31, 10.35], "O47": [8.55, 10.86, 8.56], "O48": [5.07, 6.04, 1.7], "O49": [1.81, 4.07, 9.32], "O50": [3.94, 4.8, 7.3], "O51": [1.45, 9.39, 5.44], "O52": [8.63, 10.2, 3.62], "O53": [1.51, 9.02, 11.17], "O54": [6.7, 10.35, 6.12], "O55": [0.16, 11.2, 2.95], "O56": [2.75, 1.19, 10.45], "O57": [2.77, 1.43, 7.46], "O58": [6.71, 7.42, 5.26], "O59": [8.24, 1.8, 1.86], "O60": [7.07, 2.43, 4.32], "O61": [7.81, 2.42, 9.65], "O62": [5.51, -0.72, 8.87], "O63": [8.64, 2.92, 6.92], "Sn64": [5.4, 8.87, 5.83], "Sn65": [10.45, 10.08, 4.61], "Sn66": [9.1, 2.76, 0.29], "Sn67": [3.53, 0.73, 3.95], "Sn68": [3.55, 4.93, 2.71], "Sn69": [5.7, 10.12, 1.67], "Sn70": [0.89, 2.21, 3.1], "Sn71": [9.3, 10.88, 1.84], "Sn72": [7.09, 3.52, 8.0], "Sn73": [5.95, 6.79, 3.45], "Sn74": [2.37, 8.17, 3.92], "Sn75": [1.81, 7.9, 9.37], "Sn76": [9.7, 1.3, 7.5], "Sn77": [2.15, 10.49, 6.96], "Sn78": [0.85, 4.44, 0.28], "Sn79": [6.75, 0.69, 9.56], "Sn80": [0.47, 5.12, 4.43], "Sn81": [0.2, 7.51, 1.44], "Sn82": [3.96, 2.6, 11.47], "Sn83": [10.29, 7.51, 7.21], "Sn84": [8.54, 6.44, 9.51], "Zn85": [8.84, 2.72, 4.95], "Zn86": [5.46, 8.07, 9.18], "Zn87": [2.52, 2.88, 5.98], "Zn88": [5.37, 5.97, 6.77], "Zn89": [6.1, 5.05, 0.19], "Zn90": [3.61, 4.97, 9.21], "Zn91": [3.83, 7.4, 0.88], "Zn92": [5.63, 3.63, 4.93], "Zn93": [4.76, 1.12, 6.81], "Zn94": [10.32, 10.14, 9.84], "Zn95": [1.72, 2.03, 9.06], "Zn96": [7.82, 8.21, 0.88], "Zn97": [8.82, 5.42, 2.09], "Zn98": [2.51, 5.79, 6.59], "Zn99": [2.32, 10.43, 1.28], "Zn100": [7.88, -1.35, 7.1], "Zn101": [8.05, 5.95, 5.42], "Zn102": [3.93, 10.55, 9.74], "Zn103": [11.06, 4.34, 8.01], "Zn104": [6.79, 3.03, 2.44], "Zn105": [7.26, 11.3, 4.49], "Na106": [0.78, 6.26, 6.14]}}, "gap_in_hse06_ev": 2.52, "gap_in_r2scan_ev": 1.28, "levels": [{"charges": "+1/0", "above_valence_edge_in_hse06_ev": null, "below_conduction_edge_in_hse06_ev": null, "notes_on_hse06": ["Here there is no value, as a carrier is spread over the cell at charge 0."]}], "states_in_hse06": [{"charge": "+1", "unpaired_electrons": 0, "lowest_of_the_charges_tried_at_fermi_levels": "throughout the gap", "formation_energy_in_r2scan_ev": -3.79, "correction_included_in_hse06_ev": 0.22, "bonds_of_the_added_Na": "O at 2.29, O at 2.39, O at 2.50, O at 2.50, O at 2.53, O at 2.63, O at 2.73 Å", "unpaired_electrons_tried_in_either_method": [0], "starts": {"HSE06": 1, "r²SCAN": 7}, "largest_force_ev_per_angstrom": 0.028, "relaxed_positions_of_atoms_that_moved_over_0.15_angstrom": {"O15": [7.64, 5.76, 3.49], "O41": [9.63, 8.96, 1.31], "Sn65": [10.58, 10.23, 4.67], "Zn101": [7.98, 5.81, 5.48], "Na106": [-2.07, 7.83, 3.93]}}, {"charge": "0", "unpaired_electrons": 1, "carriers": "some spread over the cell", "bonds_of_the_added_Na": "O at 2.29, O at 2.39, O at 2.48, O at 2.49, O at 2.54, O at 2.62, O at 2.73 Å", "atoms_with_most_spin": [{"atom": "Sn69", "spin": 0.02, "from_the_added_atom_angstrom": 4.4, "bonds": "O at 1.97, O at 1.98, O at 2.04, O at 2.05, O at 2.10 Å"}], "unpaired_electrons_tried_in_either_method": [1], "starts": {"HSE06": 2, "r²SCAN": 14}, "largest_force_ev_per_angstrom": 0.015, "relaxed_positions_of_atoms_that_moved_over_0.15_angstrom": {"O15": [7.65, 5.76, 3.49], "O41": [9.63, 8.97, 1.3], "Sn65": [10.58, 10.23, 4.67], "Zn101": [7.98, 5.81, 5.49], "Na106": [-2.07, 7.83, 3.94]}}]}